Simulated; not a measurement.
{"formula": "Ba6Ca2Ru3TaO18", "space_group": "P3m1", "property": "phonon spectrum", "method": {"name": "harmonic phonons by finite displacements in r²SCAN", "program": "Our DFT code for the forces and phonopy 4.13 for the interpolation, with our own scripts for the force constants and sums", "known_error": "In our tests of r²SCAN, 11 of 136 crystals with a measured structure had an imaginary mode, and in 7 crystals whose lowest mode was at 20i to 73i cm⁻¹, VASP's lay within 9 cm⁻¹ of it."}, "notes": ["The force constants are from frozen waves at 6 distinct wavevectors, on a superlattice that is at least 11 Å across.", "Its magnetic state has less symmetry than its space group, as has any distortion that comes with it, which can split modes, and where it makes two kinds of one named point, the softer is listed.", "The LO–TO splitting is from Born charges and ε∞ found by perturbation theory in our DFT code with PBEsol+U, on the crystal as relaxed in PBEsol+U, with a U of 3.5 eV on Ru, so the longitudinal modes and the highest frequency are less sure than the rest.", "The optical frequencies at Γ are without the shift of the longitudinal modes.", "The zone's boundary is listed only where a wave doubles the cell.", "The dispersion's lines are in the reciprocal axes of the conventional cell, and run from Γ up to the wave that doubles the primitive cell. A point with * is interpolated, which is least sure for the lowest branches, and can make a real mode imaginary. At ζ = 0 the longitudinal modes have their shift for that direction. The moments make some equivalent directions unlike. Each line is only one of those, and its indices don't say which.", "A negative frequency is an imaginary one.", "The values leave out spin–orbit coupling.", "The remaining notes are on the crystal's structure and ground state.", "The magnetic orders were compared without spin–orbit coupling, which is strong on Ru, and can change which is lowest.", "r²SCAN can choose the wrong magnetic order, or give one to a crystal that really has none."], "caution": "Some of these results are doubtful; see the notes after them.", "structure": {"cell": {"a": 5.929, "c": 14.713}, "sites": [["Ba", "1a", 0, 0, 0], ["Ba", "1a", 0, 0, 0.4952], ["Ba", "1b", "1/3", "2/3", 0.1462], ["Ba", "1b", "1/3", "2/3", 0.8367], ["Ba", "1c", "2/3", "1/3", 0.3378], ["Ba", "1c", "2/3", "1/3", 0.64], ["Ca", "1a", 0, 0, 0.2488], ["Ca", "1a", 0, 0, 0.7458], ["Ru", "1b", "1/3", "2/3", 0.4065], ["Ru", "1b", "1/3", "2/3", 0.5884], ["Ru", "1c", "2/3", "1/3", 0.0931], ["Ta", "1c", "2/3", "1/3", 0.903], ["O", "3d", 0.1775, 0.8225, 0.3398], ["O", "3d", 0.1787, 0.8213, 0.6575], ["O", "3d", 0.4843, 0.5157, 0.4982], ["O", "3d", 0.517, 0.483, 1.0018], ["O", "3d", 0.8218, 0.1782, 0.1614], ["O", "3d", 0.8272, 0.1728, 0.8403]], "relaxed_in": "r²SCAN", "starting_structure": "a calculated one from the Materials Project"}, "values": {"has_imaginary_modes": true, "most_imaginary_frequency_cm-1": -66, "most_imaginary_at": "Γ", "highest_frequency_cm-1": 853, "optical_frequencies_at_gamma_cm-1": [-66, -36, -34, 44, 44, 50, 55, 56, 62, 67, 77, 83, 83, 84, 87, 88, 92, 93, 95, 95, 96, 96, 96, 99, 100, 102, 102, 127, 151, 151, 152, 164, 164, 175, 176, 177, 214, 227, 228, 230, 241, 274, 276, 278, 278, 285, 288, 289, 295, 296, 303, 312, 312, 316, 319, 327, 358, 362, 366, 366, 373, 373, 378, 417, 418, 428, 428, 460, 461, 483, 484, 500, 561, 567, 574, 637, 640, 643, 647, 654, 658, 686, 686, 728, 779, 792, 846], "highest_longitudinal_frequency_at_gamma_cm-1": 852, "frequencies_at_zone_boundary_cm-1": {"A": [-57, -31, -29, 21, 21, 34, 34, 36, 48, 52, 52, 53, 68, 75, 80, 80, 86, 87, 91, 92, 94, 95, 96, 96, 100, 100, 103, 103, 108, 109, 120, 149, 156, 156, 161, 161, 176, 177, 188, 214, 224, 227, 230, 241, 273, 274, 283, 284, 286, 286, 293, 294, 302, 312, 312, 316, 316, 319, 357, 360, 366, 366, 370, 372, 372, 385, 417, 418, 428, 428, 460, 461, 483, 484, 553, 561, 571, 592, 637, 640, 643, 647, 654, 658, 686, 686, 764, 784, 792, 853], "M": [36, 46, 55, 58, 62, 67, 71, 74, 74, 76, 76, 79, 82, 82, 84, 85, 86, 93, 94, 98, 101, 103, 112, 112, 118, 127, 128, 130, 146, 157, 160, 164, 171, 171, 175, 175, 184, 197, 209, 219, 233, 236, 247, 257, 263, 266, 268, 273, 277, 280, 283, 292, 295, 303, 308, 310, 313, 322, 340, 348, 354, 360, 362, 375, 395, 415, 416, 427, 431, 443, 457, 472, 484, 490, 510, 521, 540, 548, 641, 649, 656, 663, 684, 686, 699, 731, 753, 769, 786, 823], "L": [36, 43, 55, 59, 62, 68, 72, 74, 74, 74, 75, 79, 80, 81, 81, 86, 89, 91, 95, 99, 100, 104, 121, 123, 124, 124, 125, 131, 143, 149, 150, 152, 170, 177, 180, 187, 190, 199, 206, 213, 224, 232, 249, 259, 266, 269, 271, 272, 276, 280, 285, 294, 298, 303, 307, 309, 313, 319, 336, 345, 358, 360, 363, 375, 395, 415, 416, 427, 432, 442, 457, 479, 481, 484, 516, 518, 541, 548, 641, 649, 656, 665, 680, 686, 700, 730, 752, 772, 784, 823]}, "dispersion_cm-1": {"(ζ, 0, 0)": {"ζ = 0": [-66, -35, -34, 0, 0, 0, 44, 44, 50, 55, 56, 62, 67, 77, 83, 84, 84, 87, 88, 93, 93, 95, 95, 96, 96, 97, 99, 101, 102, 127, 147, 151, 152, 154, 164, 168, 175, 176, 177, 214, 227, 229, 231, 241, 275, 278, 278, 285, 288, 289, 294, 295, 303, 311, 312, 313, 316, 319, 327, 358, 361, 366, 366, 373, 378, 382, 417, 418, 428, 428, 461, 467, 484, 500, 503, 561, 567, 574, 637, 640, 644, 647, 657, 674, 686, 727, 748, 779, 792, 846], "ζ = 1/4*": [16, 34, 44, 48, 54, 55, 60, 62, 65, 67, 74, 76, 80, 81, 85, 87, 88, 90, 91, 93, 94, 96, 97, 100, 102, 103, 115, 127, 128, 131, 149, 154, 155, 163, 171, 175, 180, 185, 193, 221, 227, 228, 233, 254, 268, 274, 275, 279, 284, 288, 289, 292, 302, 305, 309, 311, 314, 325, 333, 341, 356, 363, 363, 374, 386, 405, 417, 423, 427, 434, 459, 484, 486, 490, 510, 521, 555, 562, 640, 647, 651, 657, 668, 686, 694, 726, 753, 775, 783, 836], "ζ = 1/2": [36, 46, 55, 58, 62, 67, 71, 74, 74, 76, 76, 79, 82, 82, 84, 85, 86, 93, 94, 98, 101, 103, 112, 112, 118, 127, 128, 130, 146, 157, 160, 164, 171, 171, 175, 175, 184, 197, 209, 219, 233, 236, 247, 257, 263, 266, 268, 273, 277, 280, 283, 292, 295, 303, 308, 310, 313, 322, 340, 348, 354, 360, 362, 375, 395, 415, 416, 427, 431, 443, 457, 472, 484, 490, 510, 521, 540, 548, 641, 649, 656, 663, 684, 686, 699, 731, 753, 769, 786, 823]}, "(ζ, ζ, 0)": {"ζ = 0": [-66, -36, -34, 0, 0, 0, 44, 44, 50, 55, 56, 62, 67, 77, 83, 84, 85, 87, 88, 93, 93, 95, 95, 96, 96, 97, 99, 101, 102, 127, 147, 151, 152, 154, 164, 169, 175, 176, 178, 214, 227, 228, 231, 241, 274, 278, 278, 285, 288, 289, 294, 296, 303, 311, 312, 313, 316, 319, 328, 358, 361, 366, 366, 373, 378, 382, 417, 418, 428, 428, 460, 467, 483, 500, 504, 561, 567, 574, 637, 641, 643, 647, 655, 675, 686, 726, 749, 779, 792, 846], "ζ = 1/3*": [35, 55, 58, 61, 62, 66, 69, 76, 79, 80, 82, 86, 88, 88, 91, 93, 95, 98, 99, 106, 110, 112, 116, 117, 118, 119, 129, 133, 141, 147, 160, 166, 169, 172, 173, 175, 184, 205, 207, 212, 229, 230, 250, 263, 267, 273, 274, 277, 279, 282, 289, 292, 296, 298, 302, 310, 313, 314, 343, 344, 353, 359, 365, 381, 392, 413, 418, 431, 435, 444, 453, 472, 473, 485, 511, 527, 534, 552, 645, 652, 654, 662, 686, 687, 701, 734, 753, 761, 790, 818], "ζ = 1/2": [36, 46, 55, 58, 62, 67, 71, 74, 74, 76, 76, 79, 82, 82, 84, 85, 86, 93, 94, 98, 101, 103, 112, 112, 118, 127, 128, 130, 146, 157, 160, 164, 171, 171, 175, 175, 184, 197, 209, 219, 233, 236, 247, 257, 263, 266, 268, 273, 277, 280, 283, 292, 295, 303, 308, 310, 313, 322, 340, 348, 354, 360, 362, 375, 395, 415, 416, 427, 431, 443, 457, 472, 484, 490, 510, 521, 540, 548, 641, 649, 656, 663, 684, 686, 699, 731, 753, 769, 786, 823]}, "(0, 0, ζ)": {"ζ = 0": [-66, -36, -34, 0, 0, 0, 44, 44, 55, 55, 56, 67, 70, 83, 83, 84, 87, 88, 88, 93, 93, 95, 96, 96, 96, 99, 100, 102, 102, 108, 130, 151, 151, 152, 164, 164, 175, 176, 177, 214, 228, 229, 231, 241, 273, 276, 278, 278, 288, 289, 295, 296, 301, 312, 312, 315, 316, 319, 358, 359, 365, 366, 370, 373, 374, 385, 417, 418, 428, 428, 460, 461, 483, 484, 555, 561, 571, 588, 637, 640, 643, 647, 654, 658, 687, 687, 762, 782, 792, 852], "ζ = 1/4*": [-62, -35, -33, 19, 20, 29, 38, 38, 52, 54, 54, 56, 69, 80, 81, 82, 87, 87, 88, 93, 94, 94, 96, 96, 99, 100, 103, 103, 104, 108, 125, 150, 153, 153, 163, 163, 175, 177, 182, 214, 227, 227, 230, 241, 273, 274, 281, 281, 286, 288, 294, 296, 302, 312, 312, 315, 316, 319, 357, 360, 366, 366, 370, 372, 373, 385, 417, 418, 428, 428, 460, 461, 483, 484, 554, 561, 571, 590, 637, 640, 643, 647, 654, 658, 686, 687, 763, 783, 792, 853], "ζ = 1/2": [-57, -31, -29, 21, 21, 34, 34, 36, 48, 52, 52, 53, 68, 75, 80, 80, 86, 87, 91, 92, 94, 95, 96, 96, 100, 100, 103, 103, 108, 109, 120, 149, 156, 156, 161, 161, 176, 177, 188, 214, 224, 227, 230, 241, 273, 274, 283, 284, 286, 286, 293, 294, 302, 312, 312, 316, 316, 319, 357, 360, 366, 366, 370, 372, 372, 385, 417, 418, 428, 428, 460, 461, 483, 484, 553, 561, 571, 592, 637, 640, 643, 647, 654, 658, 686, 686, 764, 784, 792, 853]}}, "density_of_states": {"bin_width_cm-1": 50, "percent_of_modes": [3, 21, 10, 9, 5, 11, 8, 6, 5, 4, 3, 2, 2, 5, 2, 3, 1, 0], "percent_imaginary": 0.3}, "mean_frequency_cm-1": null, "zero_point_energy_meV_per_atom": null, "vibrational_entropy_J_per_K_mol_atoms": null, "isochoric_heat_capacity_J_per_K_mol_atoms": null}, "ground_state": {"method": "r²SCAN", "program": "our DFT code", "energy_above_hull_meV_per_atom": 10, "magnetic_order": "antiferromagnetic"}, "notes_on_the_results": {"notes": ["There are imaginary modes at 2 of the 6 wavevectors that were calculated. The lowest calculated mode is 66i cm⁻¹ at Γ. It has 100% of its kinetic energy on O, and moves the atoms mostly perpendicular to c. O moves furthest. So the crystal would distort at 0 K, unless zero-point motion prevents it. Heat can make such a structure stable, which harmonic phonons can't show.", "The sums over the modes don't count as values, since they need every mode to be real. With every imaginary mode, which is 0.3% of all, taken as a real one of the same size, the sums over the zone give a mean frequency of 296 cm⁻¹, a zero-point energy of 55.0 meV per atom, and at 298 K an entropy of 26.3 and a heat capacity of 20.3 J/(K·mol of atoms). The lowest gap in the spectrum runs from 445 to 453 cm⁻¹.", "The forces are those of its calculated antiferromagnetic order at 0 K.", "The remaining notes are on the crystal's structure and ground state.", "Without a U, the gap in r²SCAN of a compound with moments on an open d shell can be several times too narrow."]}, "run_times": {"this_property": ["Our DFT code, r²SCAN single point, 451 runs (spin-polarised): from 57 s (60 atoms, 32 k-points) to 15 min (120 atoms, 16 k-points) on 16 vCPUs, summing to 23 h.", "Our DFT code, PBEsol+U single point, 2 runs (60 atoms, spin-polarised): 99 s (15 k-points) and 1.8 min (60 k-points) on 16 vCPUs (Intel Xeon).", "Our DFT code, PBEsol+U relaxation (60 atoms, 15 k-points, spin-polarised, 10 steps): 1.9 min on 16 vCPUs (Intel Xeon).", "Our DFT code, PBEsol+U single point with band energies, 2 runs (60 atoms, 60 k-points, spin-polarised): 82 s (bands at 21 k-points) and 2.7 min (bands at 40 k-points) on 16 vCPUs.", "Our DFT code, PBEsol+U DFPT permittivity and Born charges with their ground state (60 atoms, 36 k-points, further k-points of its own for the field's response, spin-polarised): 5.6 min on 16 vCPUs (Intel Xeon).", "phonopy, phonon spectrum and thermal properties from given force constants (30 atoms): 11 s on 4 vCPUs (AMD EPYC).", "phonopy, phonon density of states from given force constants (30 atoms): 6 s on 4 vCPUs (AMD EPYC).", "phonopy, phonon dispersion from given force constants (30 atoms): 3 s on 4 vCPUs (AMD EPYC).", "Together these used 370 vCPU-hours."]}}